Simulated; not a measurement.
{"formula": "BaMg4Ag2", "space_group": "R-3m", "property": "orbital make-up of the electronic states", "method": {"name": "r²SCAN, with Löwdin's projections of the states", "program": "our DFT code", "known_error": "In our tests on 61 crystals, our DFT code and VASP agreed within 0.05 eV on a centre and 1 point on a share nine times in ten, but another choice of orbitals often changes a share by 10 to 60% of itself, and typically moves a centre by 0.1 eV, or by 0.3 for an early metal's d and 0.7 for a metal's p."}, "notes": ["Our DFT code projects the states on free atoms' orbitals, made orthogonal by Löwdin's method, and our own script averages over energy, so counts and shares are approximate.", "A shell's centre is the mean energy of the middle 80% of its filled states, over all its element's atoms, and its marks are the means around their 10% and 90% points. Its count includes its share of the bonds, so a formally empty shell has one too.", "Energies are from the Fermi level, and states are counted down to −12 eV, or −17 for Ba 5p. A shell may have gaps between its marks, so its centre is a mean and needn't be a level. Weight in a distant band can pull a mark far out, and the centre too.", "Densities of states are of both spins, and are converged to about 5%, except beside narrow peaks and in dips. Those at the Fermi level are averaged over about 0.1 eV, so beside a steep edge they take in its tail.", "The empty d shell of Ba is projected on for the shares, and not for the counts.", "The d shell of Ba is wide enough to take in part of the neighbours' states, so its weight at the Fermi level can be too high.", "These states are calculated without spin–orbit coupling, which would split Ba 5p."], "caution": "Some of these results are doubtful; see the notes after them.", "values": {"filled_shells": {"Ba 5p": {"electrons_per_atom": 6.0, "centre_eV": -14.22, "lower_mark_eV": -14.3, "upper_mark_eV": -14.2}, "Ag 4d": {"electrons_per_atom": 9.9, "centre_eV": -5.21, "lower_mark_eV": -5.5, "upper_mark_eV": -5.0}}, "states_at_the_fermi_level_per_eV_per_atom": 0.48, "mean_states_per_eV_per_atom_in_ranges_from_the_fermi_level": {"−1.5 to 0 eV": 0.42, "−0.3 to 0 eV": 0.46, "0 to 0.3 eV": 0.47, "0 to 1.5 eV": 0.53}, "shares_at_the_fermi_level_percent": {"Ba 5d": 30, "Ag 4d": 2, "the rest": 68}, "states_at_the_fermi_level_per_eV_per_atom_of_its_element": {"Ba 5d": 1.02, "Ag 4d": 0.029}}, "structure": {"cell": {"a": 4.852, "c": 26.922}, "sites": [["Ba", "3a", 0, 0, 0], ["Mg", "6c", 0, 0, 0.1397], ["Mg", "6c", 0, 0, 0.4355], ["Ag", "6c", 0, 0, 0.2414]], "relaxed_in": "r²SCAN", "starting_structure": "a calculated one from the Alexandria database"}, "ground_state": {"method": "r²SCAN", "program": "our DFT code", "energy_above_hull_meV_per_atom": 44, "magnetic_order": "none"}, "notes_on_the_results": {"notes": ["Within 1.5 eV of the Fermi level the density of states, per eV and atom and averaged over about 0.1 eV, is highest (0.74) at +0.55 eV. Within 1.5 eV of the Fermi level it is lowest (0.36) at −1.00 eV.", "The rest of the states lies in shells that aren't named, such as most elements' outer s, or in no orbital, as between the atoms. At the Fermi level it is so large that the named shells are a poor description. Most metals' empty p shells aren't projected on, so their neighbours' counts and shares take in part of that weight.", "The remaining notes are on the crystal's structure and ground state.", "The crystal lies 44 meV per atom above another structure of this formula, one from Alexandria in space group P4_2/mnm."]}, "run_times": {"this_property": ["Our DFT code, r²SCAN single point with density of states, 2 runs (7 atoms, 9×9×9 k-mesh, 16×16×16 k-mesh for the density of states): 30 to 33 s each on 16 vCPUs (Intel Xeon).", "Of these, the runs added for the analysis of the shells (methods run: r²SCAN) used 8.0 vCPU-minutes.", "Of these, the runs added for the analysis of the Fermi level (methods run: r²SCAN) used 8.8 vCPU-minutes.", "A calculation may also rest on runs that weren't added for it."]}}